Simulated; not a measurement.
{"formula": "As2Te3", "space_group": "C2/m", "property": "a dopant's or impurity's charge states, levels and formation energy", "of": {"defect": "Pb on As's site", "site": ["As", "4i", 0.1175, 0, 0.4386]}, "series": ["Guests on As's site in As2Te3 (C2/m)", "Pb on As's site in different crystals"], "results": {"r²SCAN+rVV10": {"method": {"name": "r²SCAN+rVV10 supercell at one k-point, searched from several starting structures in PBEsol, corrected for its size, and set against HSE06's band edges", "program": "VASP 6.6.1 for the supercells and the alignment of the band edges, and our DFT code for the host's permittivities, gap in HSE06 and competing phases, with our own scripts for the search, the relaxations and the size correction", "known_error": "As it's run here, 23 levels of single acceptors were 0.20 eV from measured ones on average, or 48% of their mean depth, and mostly too deep. It gave no value for 1 more, which may be the harder ones. For impurities of all sorts it missed our pass mark in Ge, since it lacked over a fifth of the levels and it often mistook the change from one guest to another: 29 levels were 24% of the gap off on average, and mostly too high. The tests of the method as it's run here weren't blind: the calculation, and our rules for which values count, were refined after results on those cases had been seen, though nothing was fitted to them. With earlier builds and no larger supercell, a blind test missed our pass mark on 15 acceptors, whose depths were 0.20 eV from measured ones on average (75% of the mean depth), and mostly too large. Formation energies were checked only for 8 interstitial 3d metals in Si, and were 0.43 eV (16%) from measured ones on average, and mostly too low.", "formation_energies": "They are VASP's, all raised by 0.01 eV, which is our DFT code's difference from it on single points at a charge of −1, each with its own elements. That is because VASP's PAW files here are lighter."}, "values": {"host_band_gap_in_HSE06_eV": 0.76, "stable_charges": [1, -1], "further_charges_may_be_stable": true, "transition_levels": [{"charges": "+1/-1", "above_valence_band_eV": 0.09, "below_conduction_band_eV": 0.67}], "formation_energy_with_fermi_level_at_valence_band_top_eV": {"+1": 0.52, "-1": 0.7}, "formation_energy_with_fermi_level_in_mid_gap_eV": 0.32, "growth_for_these_energies": {"favours_the_defect": "most", "chemical_potentials_from_elements_at_0_K_eV": {"Pb": -0.97, "As": -0.02}, "in_equilibrium_with": ["elemental Te", "solid PbTe from the Materials Project"]}}, "bader_charges": {"method": "Bader's partition of r²SCAN+rVV10's density in our DFT code, on VASP's structures and spins, in units of e. They are usually much smaller than formal charges.", "by_the_cell's_charge": {"+1": {"guest": 0.71, "atom_that_it_replaces": 0.08, "nearest_neighbours": [{"element": "As", "count": 2, "mean_charge": 0.15, "in_the_perfect_crystal": 0.23}, {"element": "Te", "count": 5, "mean_charge": -0.2, "in_the_perfect_crystal": -0.09}]}, "−1": {"guest": 0.66, "atom_that_it_replaces": 0.08, "nearest_neighbours": [{"element": "As", "count": 1, "mean_charge": 0.03, "in_the_perfect_crystal": 0.08}, {"element": "Te", "count": 5, "mean_charge": -0.24, "in_the_perfect_crystal": -0.09}]}}}, "second_code": {"method": "Our DFT code repeated the stable states in r²SCAN+rVV10 as single points on VASP's structures and spins, with its own PAW files and its own energies of the elements. It then searched each for a lower electronic state, with the spin free and the atoms held. The structures, the band edges, any change in a larger supercell and any hydrogen-like estimate are taken from the first calculation, so those aren't checked.", "levels_above_valence_band": {"(+1/−1)": {"VASP_eV": 0.09, "dft_eV": 0.09, "difference_as_percent_of_the_gap": -0.3}}, "formation_energy_from_the_elements_in_mid_gap": {"VASP_eV": -0.65, "dft_eV": -0.64, "difference_as_percent": 0.9}, "search_by_charge": {"+1": "It found no state more than 0.05 eV lower.", "−1": "It found no state more than 0.05 eV lower."}}}, "HSE06": {"method": {"name": "HSE06 supercell at one k-point, with the atoms relaxed from where r²SCAN+rVV10 left them after a search in PBEsol, and corrected for its size", "program": "Our DFT code, after the semilocal runs in VASP 6.6.1, with our own scripts for the search, the relaxations and the size correction", "known_error": "As it's run here, 22 levels of single acceptors were 0.12 eV from measured ones on average, or 29% of their mean depth. It gave no value for 2 more, which may be the harder ones. For impurities of all sorts it missed our pass mark in Ge, since it lacked over a fifth of the levels and it often mistook the change from one guest to another: 30 levels were 24% of the gap off on average, and mostly too high. The tests of the method as it's run here weren't blind: the calculation, and our rules for which values count, were refined after results on those cases had been seen, though nothing was fitted to them."}, "values": {"host_band_gap_eV": 0.73, "stable_charges": [1, -1], "further_charges_may_be_stable": true, "transition_levels": [{"charges": "+1/-1", "above_valence_band_eV": 0.06, "below_conduction_band_eV": 0.67}]}}, "DD-RSH-CAM": {"method": {"name": "DD-RSH-CAM supercell at one k-point, with the atoms relaxed from where r²SCAN+rVV10 left them after a search in PBEsol, and corrected for its size", "program": "Our DFT code, after the semilocal runs in VASP 6.6.1, with our own scripts for the search, the relaxations and the size correction", "known_error": "As it's run here, 20 levels of single acceptors were 0.53 eV from measured ones on average, or 122% of their mean depth, and mostly too deep. We count that as a miss. It gave no value for 4 more, which may be the harder ones. For impurities of all sorts it missed our pass mark in Ge, since it lacked over a fifth of the levels and it often mistook the change from one guest to another: 30 levels were 23% of the gap off on average, and mostly too high. The tests of the method as it's run here weren't blind: the calculation, and our rules for which values count, were refined after results on those cases had been seen, though nothing was fitted to them."}, "values": {"host_band_gap_eV": 0.6, "stable_charges": [1, -1], "further_charges_may_be_stable": true, "transition_levels": [{"charges": "+1/-1", "above_valence_band_eV": 0.01, "below_conduction_band_eV": 0.59}]}}}, "formation_energy_from_the_elements_in_mid_gap": {"about": "The guest comes from its element at 0 K, and any atom that it replaces returns to its own, so no compound limits their chemical potentials. The Fermi level is in the middle of HSE06's gap, and each method has its own lowest charge there. The elements have r²SCAN's structures and magnetic orders in each method, but for weak moments and moves worth under 0.05 eV, and any change that r²SCAN found in a larger supercell is added in each. Unless it's noted otherwise, the r²SCAN and rev-vdW-DF2 values are VASP's, shifted by our DFT code's difference from it on single points in r²SCAN. The HSE06 value comes from the same code and supercells as its levels, with no dispersion forces. The rev-vdW-DF2 value comes from single points in VASP on r²SCAN's structures and spins, at each charge within 0.5 eV of the lowest in r²SCAN. HSE06's and rev-vdW-DF2's formation energies haven't been checked against measurements.", "r²SCAN+rVV10": {"program": "VASP, shifted towards our DFT code", "charge": -1, "energy_eV": -0.64}, "HSE06": {"program": "our DFT code", "charge": -1, "energy_eV": -0.61, "by_charge_with_fermi_level_at_valence_band_top_eV": {"+1": -0.37, "−1": -0.24}}, "rev-vdW-DF2": {"program": "VASP, shifted towards our DFT code", "charge": -1, "energy_eV": -0.38}, "agreement": {"on_the_sign": "they agree", "spread_eV": 0.26, "spread_as_percent_of_the_mean_size": 48}}, "explaining_quantities": {"about": "These are for the first supercell, and the charges that came out stable, except those whose energy is only an estimate. Each functional relaxes from the last one's structure, and stops once it's predicted to gain under 8 meV more (16 in r²SCAN, after its first step), so distances may be a few hundredths of an Å off its own minimum, or still the last one's. One k-point can split bonds that should be equal, by as much as 6% for a soft centre in a narrow gap, and so a splitting of that size doesn't show a real distortion. A guest's move off its site may be false too. Orbitals are Kohn–Sham ones at the supercell's one k-point, which misses the band edges, and count from that functional's own valence-band top with no correction for the cell's charge, so they aren't transition levels. The nearest atoms needn't all be bonded.", "host_band_edges_on_r²SCAN+rVV10's_structure_with_the_mean_potentials_aligned": {"r²SCAN+rVV10": {"valence_band_top_eV": 0.0, "conduction_band_bottom_eV": 0.52}, "HSE06": {"valence_band_top_eV": -0.15, "conduction_band_bottom_eV": 0.61}}, "host_static_permittivity_in_r²SCAN_principal_values": [21.2, 119.8, 139.8], "r²SCAN+rVV10": {"moments_and_shares": "within VASP's atomic spheres", "nearest_atoms_of_the_replaced_atom_Å": {"Te": [2.61, 2.69, 2.7]}, "by_charge": {"+1": {"nearest_atoms_Å": {"Te": [3.1, 3.25, 3.27], "As": [3.6, 3.6]}, "guest_off_its_site_Å": 0.83, "largest_move_of_a_host_atom_Å": 1.34, "the_cell's_moment_μB": 0, "highest_filled_orbital": {"eV": -0.14, "percent_on_the_guest": 0}, "lowest_empty_orbital": {"eV": 0.57, "percent_on_the_guest": 14}}, "-1": {"nearest_atoms_Å": {"Te": [3.08, 3.08, 3.35, 3.35], "As": [3.24]}, "guest_off_its_site_Å": 0.52, "largest_move_of_a_host_atom_Å": 0.15, "the_cell's_moment_μB": 0, "highest_filled_orbital": {"eV": -0.1, "percent_on_the_guest": 1}, "lowest_empty_orbital": {"eV": 0.68, "percent_on_the_guest": 0}}}}, "HSE06": {"moments_and_shares": "Hirshfeld's and Voronoi's, in our DFT code", "nearest_atoms_of_the_replaced_atom_Å": {"Te": [2.59, 2.68, 2.69]}, "by_charge": {"+1": {"nearest_atoms_Å": {"Te": [3.04, 3.11, 3.29, 3.31], "As": [3.56, 3.56]}, "guest_off_its_site_Å": 0.82, "largest_move_of_a_host_atom_Å": 1.37, "the_cell's_moment_μB": 0, "highest_filled_orbital": {"eV": -0.17, "percent_on_the_guest": 1}, "lowest_empty_orbital": {"eV": 0.87, "percent_on_the_guest": 14}}, "-1": {"nearest_atoms_Å": {"Te": [3.37, 3.37], "As": [3.28]}, "guest_off_its_site_Å": 0.52, "largest_move_of_a_host_atom_Å": 0.16, "the_cell's_moment_μB": 0, "highest_filled_orbital": {"eV": -0.13, "percent_on_the_guest": 1}, "lowest_empty_orbital": {"eV": 0.96, "percent_on_the_guest": 1}}}}, "DD-RSH-CAM": {"moments_and_shares": "Hirshfeld's and Voronoi's, in our DFT code", "nearest_atoms_of_the_replaced_atom_Å": {"Te": [2.6, 2.69, 2.69]}, "by_charge": {"+1": {"nearest_atoms_Å": {"Te": [3.09, 3.27, 3.29], "As": [3.57, 3.57]}, "guest_off_its_site_Å": 0.82, "largest_move_of_a_host_atom_Å": 1.34, "the_cell's_moment_μB": 0, "highest_filled_orbital": {"eV": -0.17, "percent_on_the_guest": 1}, "lowest_empty_orbital": {"eV": 0.66, "percent_on_the_guest": 13}}, "-1": {"nearest_atoms_Å": {"Te": [3.37, 3.37], "As": [3.26]}, "guest_off_its_site_Å": 0.52, "largest_move_of_a_host_atom_Å": 0.15, "the_cell's_moment_μB": 0, "highest_filled_orbital": {"eV": -0.12, "percent_on_the_guest": 1}, "lowest_empty_orbital": {"eV": 0.82, "percent_on_the_guest": 1}}}}}, "structure": {"host": {"relaxed_in": "r²SCAN+rVV10", "relaxed_by": "our DFT code", "cell": {"a": 14.613, "b": 4.022, "c": 9.989, "beta": 94.73}, "sites": [["As", "4i", 0.1175, 0, 0.4386], ["As", "4i", 0.2951, 0, 0.8586], ["Te", "4i", 0.1283, 0, 0.9679], ["Te", "4i", 0.2785, 0, 0.3361], ["Te", "4i", 0.4653, 0, 0.7121]], "starting_structure": "a measured one from the Crystallography Open Database"}, "defect_in_r²SCAN+rVV10": {"supercell_vectors_Å": [[-0.856, 0.0, 9.952], [7.307, -10.054, 0.024], [7.307, 10.054, 0.024]], "the_16_nearest_atoms_from_the_guest_by_charge_Å": {"+1": [["Te", -2.02, 2.03, -1.05], ["Te", -2.01, -2.04, -1.06], ["Te", 3.01, -0.01, -0.74], ["Te", 0.78, 1.97, 2.46], ["Te", 0.78, -1.99, 2.47], ["As", 0.79, -2.19, -2.75], ["As", 0.8, 2.18, -2.76], ["As", 3.3, 1.91, 1.62], ["As", 3.31, -1.94, 1.63], ["As", -0.91, 4.07, 0.2], ["As", -0.92, -4.08, 0.2], ["Te", 1.6, 3.97, -0.65], ["Te", 1.59, -3.98, -0.64], ["As", -4.0, 0.0, 1.69], ["Te", -0.13, -0.01, -4.48], ["As", 1.48, -0.01, 4.42]], "-1": [["Te", 2.66, 0.0, -1.35], ["Te", -0.88, 2.12, -2.04], ["Te", -0.88, -2.12, -2.05], ["As", -3.05, 0.0, 1.09], ["Te", 1.89, -2.03, 1.88], ["Te", 1.89, 2.03, 1.88], ["Te", -1.99, -2.01, 2.57], ["Te", -1.99, 2.01, 2.57], ["As", 0.07, 4.06, -0.55], ["As", 0.07, -4.06, -0.55], ["As", 1.86, -1.95, -3.18], ["As", 1.86, 1.95, -3.19], ["As", 2.59, 0.0, 3.9], ["Te", 0.07, 0.0, 4.92], ["As", 4.38, -2.0, 1.1], ["Te", 2.6, -4.0, -1.27]]}}}, "notes": {"on all the methods": ["Charges from +1 to −1 were calculated, in a supercell of 50 atoms whose images lie 10.0 Å apart. There, at one mean-value k-point, away from Γ, VASP relaxed 52 defect structures with PBEsol, and then, with r²SCAN+rVV10, the best at each charge that the defect held. A relaxation stops, often at its first step in the second functional, once it is predicted to gain under 4 meV more in the first or 8 meV in the second (16 after its first step), and that gain is counted. One that runs out of steps may have up to 50 meV left. The size correction (after Kumagai and Oba) uses a static permittivity of 21 to 140 by axis. Of the structures in PBEsol, 16 began from random distortions on the reported site, at charges of +1 and −1, and two of these came to no usable end. Where PBEsol left other forms near the best there, the lowest few were relaxed in r²SCAN+rVV10 too. Last, one in PBEsol began from the best structure of a nearby charge. That stage found no clearly lower state that is counted. Each of two sites of As had its own search through the charges. The numbers here are for the site As1, on which the defect costs least in r²SCAN+rVV10, to within 0.05 eV, at a charge of +1.", "With r²SCAN+rVV10, VASP also ran the states that are stable or nearly so in a larger supercell, of 100 atoms whose images lie 14.6 Å apart, but at a charge of +1, a carrier that was held in the first cell didn't stay localised there by our test, which can be too strict. So they all keep the first cell's energies, of which that state's is less sure than usual.", "Spin–orbit coupling is left out, and could move a level in the 6p shell of Pb by half an eV or more, though hardly one in its 6s shell.", "The levels on the other site are only for information, and are from r²SCAN+rVV10's energies, counted from HSE06's valence-band top. On As2 it costs 0.42 eV more in mid-gap, and has (0/−1) shallow, under 0.01 eV from the valence-band top by a hydrogen-like model.", "The level (+1/−1) lies so near the valence-band top that the charge +1 may not be stable.", "Only the nearest neighbours are listed, so longer bonds may be left out.", "An element's sites are numbered in the order in which the structure lists them.", "Every value leaves out spin–orbit coupling, which in r²SCAN+rVV10 narrows the host's gap by 0.14 eV (26%).", "The host was relaxed with its symmetry kept. On a coarser k-mesh that both codes took, VASP's gap with the supercell's PAW files differs from our DFT code's in HSE06 by −0.042 eV (−5.5%), and in DD-RSH-CAM by −0.019 eV (−3.1%). The conduction-band bottom is set by our DFT code's gap, so depths below it from VASP's cells would change by as much against VASP's own.", "DD-RSH-CAM's share of exact exchange comes from the electronic permittivity in r²SCAN, and wasn't made self-consistent. Fitted to the screening in the random-phase approximation on r²SCAN's bands, its inverse range is 1.20 Å⁻¹.", "The search can still miss a lower structure. In 91 settled defects of a random sample, twelve further random starting structures at each charge that they held lowered the least energy at some Fermi level by over 0.1 eV in 11, in r²SCAN's first supercell. The median of those falls was 0.4 eV (17% of the gap), and the largest 1.9 eV. Counting unstable charges too, 27 of 424 states fell by over 0.1 eV. This record's values include no such further random structures.", "These energies are the first supercell's alone, at one k-point. ", "To scale any error here, 0.1 eV is 13% of this crystal's gap in HSE06. The tests and other runs of ours that the methods' notes cite mostly used earlier builds of the programs."], "on r²SCAN+rVV10": ["Aligned by the mean electrostatic potential, HSE06's valence-band top lies 0.15 eV below r²SCAN+rVV10's, and its conduction-band bottom 0.09 eV above r²SCAN+rVV10's, whose gap is 0.52 eV with the supercell's settings. Unless it is said below, a deep level stays put while those edges move, so its depth changes by that edge's shift.", "The level (+1/−1) takes more than one electron at once, but there the charge 0 lies 0.09 eV higher by a hydrogen-like estimate, so near that a negative U isn't shown.", "With the Fermi level less than 0.07 eV below the conduction-band bottom its energy is below zero, so it would form until it had pushed the Fermi level back.", "The chemical potentials rest on energies at 0 K in r²SCAN+rVV10, by our DFT code, of the elements, the host and any competing phases, each relaxed within its symmetry and searched for lower magnetic states in small cells. Those phases were picked from lists of known and predicted crystals by earlier calculations and learned potentials' estimates, so one may have been missed. Unmeasured cells that seem to be only the host with a little of the guest weren't counted."], "on HSE06": ["Our DFT code then relaxed the perfect cell and two of the defect's structures in HSE06, on the same lattice but without dispersion forces. The perfect cell's atoms moved by up to 0.03 Å, which gained 0.08 eV, and the defect's structures were given the same moves beforehand. The valence-band top and the gap of 0.73 eV are HSE06's by our DFT code for the crystal's own cell, whose atoms were relaxed likewise, but on a k-mesh and with its symmetry kept. That narrowed the gap by 0.03 eV.", "At each structure's end our DFT code searched for a lower electronic state, with the net spin free. The atoms were held in that search, so it can miss a state that is lower only once they have moved. For the states that count it found none more than 0.03 eV lower.", "As the Fermi level rises through the gap, the defect's charge goes from +1 to −1. (+1/−1) lies 0.06 eV above the valence-band top and 0.67 eV below the conduction-band bottom. It takes more than one electron at once, but there the charge 0 lies 0.06 eV higher by a hydrogen-like estimate, so near that a negative U isn't shown.", "Counting from the valence-band top, the study from r²SCAN+rVV10's energies, in HSE06's gap of 0.76 eV on r²SCAN's structure, has (+1/−1) at 0.09 eV.", "The defect's own relaxation in HSE06 gained 0.03 eV at +1 and 0.03 eV at −1."], "on DD-RSH-CAM": ["Our DFT code then relaxed the perfect cell and two of the defect's structures in DD-RSH-CAM, on the same lattice but without dispersion forces. The perfect cell's atoms moved by up to 0.02 Å, which gained 0.01 eV, and the defect's structures were given the same moves beforehand. The valence-band top and the gap of 0.60 eV are DD-RSH-CAM's by our DFT code for the crystal's own cell, whose atoms were relaxed likewise, but on a k-mesh and with its symmetry kept. That hardly changed the gap. DD-RSH-CAM's share of exact exchange falls from 100% at short range to 3% at long range, which is the inverse of the crystal's electronic permittivity, and is half way between at 0.4 Å.", "At each structure's end our DFT code searched for a lower electronic state, with the net spin free. The atoms were held in that search, so it can miss a state that is lower only once they have moved. For the states that count it found none more than 0.03 eV lower.", "As the Fermi level rises through the gap, the defect's charge goes from +1 to −1. (+1/−1) lies 0.01 eV above the valence-band top and 0.59 eV below the conduction-band bottom. It takes more than one electron at once, but there the charge 0 lies 0.01 eV higher by a hydrogen-like estimate, so near that a negative U isn't shown.", "Counting from the valence-band top, the study from r²SCAN+rVV10's energies, in HSE06's gap of 0.8 eV, has (+1/−1) at 0.09 eV. That puts (+1/−1) 0.67 eV below HSE06's conduction-band bottom.", "The defect's own relaxation in DD-RSH-CAM gained 0.02 eV at +1 and 0.02 eV at −1."]}, "run_times": ["HSE06 single point, with a search for lower states, in our DFT code (50 atoms): 183 s on 8 vCPUs (AMD EPYC).", "HSE06 relaxation, with a search for lower states, in our DFT code, 3 runs (50 atoms): 180 to 248 s each on 8 vCPUs (AMD EPYC).", "HSE06 band edges of the host in our DFT code (10 atoms): 23 s on 16 vCPUs (AMD EPYC).", "HSE06 relaxation of the host's own cell in our DFT code (10 atoms): 131 s on 8 vCPUs (Intel Xeon).", "HSE06 band edges of the host in our DFT code (10 atoms): 117 s on 8 vCPUs (Intel Xeon).", "DD-RSH-CAM single point, with a search for lower states, in our DFT code (50 atoms): 211 s on 8 vCPUs (AMD EPYC).", "DD-RSH-CAM relaxation, with a search for lower states, in our DFT code, 3 runs (50 atoms): 169 to 448 s each on 8 vCPUs (AMD EPYC).", "DD-RSH-CAM band edges of the host in our DFT code (10 atoms): 25 s on 16 vCPUs (AMD EPYC).", "DD-RSH-CAM relaxation of the host's own cell in our DFT code (10 atoms): 118 s on 8 vCPUs (Intel Xeon).", "DD-RSH-CAM band edges of the host in our DFT code (10 atoms): 53 s on 8 vCPUs (AMD EPYC).", "HSE06 single point of a reference in our DFT code, 2 runs (1 to 2 atoms): 15 to 28 s each on 8 vCPUs (AMD EPYC).", "r²SCAN+rVV10 single point, with a search for lower states, in our DFT code, 3 runs (50 atoms): 44 to 56 s each on 8 vCPUs (AMD EPYC).", "r²SCAN+rVV10 single point of a reference in our DFT code, 2 runs (1 to 2 atoms): 3 to 8 s each on 8 vCPUs (AMD EPYC, Intel Xeon)."]}